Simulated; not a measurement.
{"formula": "Y6SiP2Te3", "space_group": "C2/m", "property": "relaxed structure and formation energy", "method": {"name": "r²SCAN+rVV10", "program": "dft"}, "notes": ["A learned potential took the relaxation's first steps, and DFT finished it. No distortion of lower symmetry was looked for, except any that an order of spins or orbitals brings, so the crystal may be unstable against one.", "The values with spin–orbit coupling rest on a further run, with no atom moved. All the others leave it out.", "The hull is built from a list of measured and predicted phases of these elements, in the same method. Most of those were relaxed by a learned potential and then loosely by DFT, which in a few left the potential's cell as it was.", "In our tests the cohesive energies of 22 transition metals missed by 0.4 eV per atom on average, and a compound carries its elements' errors in proportion.", "The states at the Fermi level are averaged over about 0.1 eV.", "A label such as Y1 counts that element's sites, in the structure's order.", "Our list of phases has no other structure of this formula, so none was compared."], "values": {"formation_energy_eV_per_atom": -1.66, "energy_above_hull_meV_per_atom": 7, "cohesive_energy_eV_per_atom": 5.45, "band_gap_eV": 0.0, "states_at_fermi_level_per_eV_per_atom": 0.33, "unenhanced_sommerfeld_coefficient_mJ_per_K2_per_mol_of_atoms": 0.77, "density_g_per_cm3": 5.32, "volume_Å3_per_atom": 26.16, "magnetic_order": "none", "formation_energy_with_spin_orbit_eV_per_atom": -1.656, "band_gap_with_spin_orbit_eV": 0.0, "states_at_fermi_level_with_spin_orbit_per_eV_per_atom": 0.33, "dimensions_of_bonding": 3, "is_polar": false, "nearest_neighbours_Å": {"Y–P": 2.8, "Y–Si": 2.83, "Y–Te": 3.11}, "neighbours": {"Y1": "2 P at 2.83 Å, 1 Si at 2.83 Å and 3 Te (1 at 3.11 and 2 at 3.14 Å)", "Y2": "3 P (1 at 2.80 and 2 at 2.82 Å) and 3 Te (2 at 3.12 and 1 at 3.13 Å) [YP₃Te₃ octahedron, angles 83 to 95°]", "Y3": "2 Si at 2.84 Å, 1 P at 2.85 Å and 3 Te (2 at 3.11 and 1 at 3.13 Å)", "Si": "6 Y (2 at 2.83 and 4 at 2.84 Å) [octahedron, angles 86 to 94°]", "P": "6 Y at 2.80 to 2.85 Å", "Te1 and Te2": "6 Y at 3.11 to 3.14 Å"}, "shortest_distances_of_other_pairs_Å": {"Y–Y": 3.83}, "lowest_mixture_of_other_formulas": [{"formula": "Y3P2Te", "space_group": "P6_3/mmc", "share_of_atoms": 0.5, "formation_energy_eV_per_atom": -1.874, "structure_is_by_analogy": true}, {"formula": "Y3SiTe2", "space_group": "Fddd", "share_of_atoms": 0.5, "formation_energy_eV_per_atom": -1.46, "structure_is_by_analogy": true}], "energy_above_that_mixture_meV_per_atom": 7}, "structure": {"cell": {"a": 18.454, "b": 4.149, "c": 8.499, "beta": 105.24}, "sites": [["Y", "4i", 0.159, 0, 0.1039], ["Y", "4i", 0.175, 0, 0.5633], ["Y", "4i", 0.4923, 0, 0.7676], ["Si", "2a", 0, 0, 0], ["P", "4i", 0.3324, 0, 0.6647], ["Te", "2c", 0, 0, 0.5], ["Te", "4i", 0.3327, 0, 0.1674]], "relaxed_in": "r²SCAN+rVV10", "before_relaxation": {"source": "a calculated one from the Alexandria database", "space_group": "C2/m", "cell": {"a": 18.561, "b": 4.158, "c": 8.551, "beta": 105.53}, "sites": [["Y", "4i", 0.1588, 0, 0.1051], ["Y", "4i", 0.1755, 0, 0.5625], ["Y", "4i", 0.4919, 0, 0.7682], ["Si", "2a", 0, 0, 0], ["P", "4i", 0.3325, 0, 0.6647], ["Te", "2c", 0, 0, 0.5], ["Te", "4i", 0.3328, 0, 0.1673]]}}, "notes_on_the_results": {"notes": ["Through its 2 P and 3 Te, Y1 shares edges with 8 Y, and corners with 9 Y (Y–P/Te–Y 83 to 180°). Through its 3 P and 3 Te, Y2 shares edges with 12 Y, and corners with 6 Y (Y–P/Te–Y 179 to 180°). Through its 1 P and 3 Te, Y3 shares edges with 5 Y, and corners with 10 Y (Y–P/Te–Y 83 to 180°). That count leaves out Si.", "The formation energy is relative to hcp Y (ferromagnetic in r²SCAN+rVV10, unlike the real metal; the moments lower that metal by about 40 meV per Y atom), diamond Si, black P (measured enthalpies usually start from red P or else from white P, which lies higher) and trigonal Te.", "The relaxed crystal is itself among the listed phases, one from Alexandria.", "No lower state came from starting with parallel spins."], "on_the_method": {"known_error": "On compounds with a large volume per atom in our tests, it missed measured formation enthalpies by 0.06 eV per atom and volumes by 1.7% on average. Its competing phases and elements may have used any of our builds. Put on one zero, their energies agreed within 0.13 meV per atom in nine of ten, but about one magnetic run in fifty ended in another state."}}, "run_times": {"relaxation_and_ground_state": ["The learned potential PET-MAD, first guess at the structure, which DFT may not use (12 atoms): 11 s on 4 vCPUs (AMD EPYC).", "r²SCAN+rVV10 single point (12 atoms, 36 k-points, spin-polarised): 18 s on 4 vCPUs (AMD EPYC).", "r²SCAN+rVV10 single point, 4 runs (12 atoms): from 8 s (120 k-points, light settings) to 13 s (288 k-points) on 16 vCPUs (AMD EPYC), summing to 41 s.", "r²SCAN+rVV10 relaxation (12 atoms, 135 k-points, 5 steps): 14 s on 16 vCPUs (AMD EPYC).", "r²SCAN+rVV10 single point with band energies (12 atoms, 160 k-points, bands at 225 k-points): 16 s on 16 vCPUs (AMD EPYC).", "r²SCAN+rVV10 single point with density of states (12 atoms, 80 k-points, 640-point k-mesh for the density of states): 13 s on 16 vCPUs (AMD EPYC).", "r²SCAN+rVV10+SOC single point with density of states (12 atoms, 80 k-points, 640-point k-mesh for the density of states): 51 s on 16 vCPUs (AMD EPYC).", "Together these used 38 vCPU-minutes."]}}